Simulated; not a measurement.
{"formula": "Y8C3OSe3", "space_group": "R-3m", "property": "plasma frequency and Fermi velocity", "method": {"name": "r²SCAN", "program": "The DFT code and BoltzTraP2 26.3.1", "known_error": "In our tests on 28 metals, its plasma frequencies missed the measured ones by 13% in the median and were mostly too high, most of all in the magnets Fe and FeSn, at 1.7 and 2.6 times the measured."}, "notes": ["BoltzTraP2 interpolated the bands from 85 irreducible k-points. The sums over the Fermi surface are at 300 K, without spin–orbit coupling. The plasma frequency is Drude's, unscreened. All electrons are taken to have one mean free path λ, which isn't calculated. Correlations that make electrons heavier are left out."], "structure": {"cell": {"a": 7.426, "c": 19.397}, "sites": [["Y", "6c", 0, 0, 0.2348], ["Y", "18h", 0.1617, 0.8383, 0.0977], ["C", "9d", 0.5, 0, 0.5], ["O", "3b", 0, 0, 0.5], ["Se", "9e", 0.5, 0, 0]], "relaxed_in": "r²SCAN", "starting_structure": "a calculated one from the Alexandria database"}, "values": {"plasma_frequency_eV": 2.72, "rms_fermi_velocity_1e5_m_per_s": 4.18, "resistivity_times_mean_free_path_1e-16_ohm_m2": 29.9, "lowest_plasma_frequency_eV": 2.06, "highest_plasma_frequency_eV": 3.0, "resistivity_times_mean_free_path_along_best_axis_1e-16_ohm_m2": 24.7, "resistivity_times_mean_free_path_along_worst_axis_1e-16_ohm_m2": 51.0}, "ground_state": {"method": "r²SCAN", "program": "dft", "energy_above_hull_meV_per_atom": 50, "magnetic_order": "none"}, "notes_on_the_results": {"notes": ["The plasma frequency is 3.00 eV in the ab plane and 2.06 along c, with a root mean square of 2.72. On their own k-mesh, these sums have 0.33 states per eV and atom at the Fermi level.", "The resistivity times λ is 24.7 × 10⁻¹⁶ Ω m² in the ab plane and 51.0 along c, with a harmonic mean of 29.9."]}, "run_times": {"this_property": ["r²SCAN single point with band energies, 3 runs (15 atoms, 162 k-points): from 9 s (bands at 40 k-points) to 34 s (bands at 320 k-points) on 16 vCPUs (AMD EPYC), summing to 60 s.", "BoltzTraP2, band interpolation and Boltzmann transport, 2 runs (15 atoms, 4 bands): 3 s (40 irreducible k-points) and 3 s (85 irreducible k-points) on 4 vCPUs (AMD EPYC).", "Together these used 16 vCPU-minutes."]}}